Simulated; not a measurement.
{"formula": "MnCO3", "space_group": "Pnma", "property": "band gap and magnetic moments under pressure", "method": {"name": "r²SCAN+U (U = 1.7 eV on Mn), from cells of slightly less and more volume with the shape and atoms relaxed, at 0 K", "program": "dft", "known_error": "In our tests of r²SCAN on nine mostly stiff crystals without moments, the gap's dE/d ln V was on average 1.0 eV from the measured one and its dE/dP 7 meV per GPa, though a soft crystal's error per GPa can be many times that, and those tests say nothing of a magnet's slopes."}, "notes": ["The remaining notes are on the crystal's structure and ground state.", "In our tests on oxides of divalent Mn or Ni, the gap in r²SCAN with a U was mostly too narrow, by up to 1.8 eV.", "r²SCAN+U can choose the wrong magnetic order, or give one to a crystal that really has none."], "structure": {"cell": {"a": 6.133, "b": 7.865, "c": 4.414}, "sites": [["Mn", "4a", 0, 0, 0], ["C", "4c", 0.134, 0.25, 0.4915], ["O", "4c", 0.0456, 0.25, 0.2288], ["O", "8d", 0.1815, 0.1081, 0.6216]], "relaxed_in": "r²SCAN+U (U = 1.7 eV on Mn)", "starting_structure": "a calculated one from the Open Quantum Materials Database"}, "values": {"gap_slope_with_pressure_meV_per_GPa": -42.7, "gap_slope_with_log_volume_eV": 4.36, "least_direct_gap_slope_with_log_volume_eV": 4.36, "log_moment_slope_with_log_volume": 0.09, "hydrostatic_bulk_modulus_GPa": 102}, "measured": ["Measured on MnCO3 (R-3c): bulk modulus 108 GPa (compression equation of state).", "Measured on MnCO3 (rhodochrosite, R-3c): bulk modulus 114 GPa (300 K).", "Measured on MnCO3 (R-3c): bulk modulus 107 GPa."], "ground_state": {"method": "r²SCAN+U", "program": "dft", "energy_above_hull_meV_per_atom": 32, "band_gap_eV": 4.28, "magnetic_order": "antiferromagnetic"}, "notes_on_the_results": {"notes": ["With 2% less and more volume (steps of 0.02 in ln V), and the shape and atoms relaxed, in the same magnetic order, the pressure changes by +2.14 and −1.95 GPa, which is a bulk modulus of 102 GPa. Each 1% of volume changes a by 0.52%, b by 0.21% and c by 0.27%.", "The r²SCAN+U gap changes by −91 meV when squeezed and by +84 meV when stretched, so dE/d ln V is 4.36 eV and dE/dP is −42.7 meV per GPa.", "The gap stays direct, so the least direct gap has nearly the same slope.", "The integral of the spin density's size, which is 0.97 μB per atom, changes by −0.19% when squeezed and by +0.18% when stretched, so d ln m/d ln V is 0.09.", "The remaining notes are on the crystal's structure and ground state.", "The crystal lies 32 meV per atom above another structure of this formula, a measured one (COD 2101387) in space group R-3c."]}, "run_times": {"this_property": ["r²SCAN+U relaxation in a fixed cell, 6 runs (20 atoms, 200 k-points, spin-polarised): from 17 s (4 steps) to 41 s (5 steps) on 16 vCPUs (AMD EPYC), summing to 3.2 min.", "r²SCAN+U single point with band energies, 3 runs (20 atoms, 200 k-points, bands at 69 k-points, spin-polarised): 17 to 24 s each on 16 vCPUs (AMD EPYC), summing to 62 s.", "Together these used 67 vCPU-minutes."]}}